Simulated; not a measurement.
{"formula": "Zr6N", "space_group": "P-31m", "property": "relaxed structure and formation energy", "method": {"name": "r²SCAN", "program": "dft", "known_error": "On alloys and other crystals with few anions or none in our tests, it missed measured formation enthalpies by 0.05 eV per atom and volumes by 1.5% on average. Its competing phases and elements may have used one too. Put on one zero, their energies agreed within 0.13 meV per atom in nine of ten, but about one magnetic run in fifty ended in another state."}, "notes": ["A learned potential took the relaxation's first steps, and DFT finished it. No distortion of lower symmetry was looked for, except any that an order of spins or orbitals brings, so the crystal may be unstable against one.", "The hull is built from a list of measured and predicted phases of these elements, in the same method. Most of those were relaxed by a learned potential and then loosely by DFT, which in a few left the potential's cell as it was.", "In our tests the cohesive energies of 22 transition metals missed by 0.4 eV per atom on average, and a compound carries its elements' errors in proportion.", "The states at the Fermi level are averaged over about 0.1 eV.", "The formation energy is relative to ω-Zr (lower in r²SCAN than its usual form) and N₂ molecules.", "Our list of phases has no other structure of this formula, so none was compared."], "values": {"formation_energy_eV_per_atom": -0.574, "energy_above_hull_meV_per_atom": 18, "cohesive_energy_eV_per_atom": 6.14, "band_gap_eV": 0.0, "states_at_fermi_level_per_eV_per_atom": 0.84, "unenhanced_sommerfeld_coefficient_mJ_per_K2_per_mol_of_atoms": 1.98, "density_g_per_cm3": 6.43, "volume_Å3_per_atom": 20.71, "magnetic_order": "none", "dimensions_of_bonding": 3, "is_polar": false, "nearest_neighbours_Å": {"Zr–N": 2.26}, "neighbours": {"Zr": "1 N at 2.26 Å and 12 Zr at 3.18 to 3.32 Å", "N": "6 Zr at 2.26 Å [NZr₆ octahedron]"}, "lowest_mixture_of_other_formulas": [{"formula": "Zr4N", "space_group": "Cmce", "share_of_atoms": 0.714, "formation_energy_eV_per_atom": -0.83, "structure_is_from": "Alexandria"}, {"formula": "Zr", "share_of_atoms": 0.286}], "energy_above_that_mixture_meV_per_atom": 18}, "structure": {"cell": {"a": 5.686, "c": 5.177}, "sites": [["Zr", "6k", 0.3255, 0, 0.2494], ["N", "1a", 0, 0, 0]], "relaxed_in": "r²SCAN", "before_relaxation": {"source": "a calculated one, made by putting other elements into a structure from the Materials Project or the Crystallography Open Database and relaxing it with the learned potential PET-OMat", "space_group": "P-31m", "cell": {"a": 5.672, "c": 5.187}, "sites": [["Zr", "6k", 0.3247, 0, 0.2507], ["N", "1a", 0, 0, 0]]}}, "notes_on_the_results": {"notes": ["No lower state came from starting with parallel or opposed spins."]}, "run_times": {"relaxation_and_ground_state": ["r²SCAN single point, 12 runs: from 6 s (7 atoms, 252 k-points, light settings) to 31 s (7 atoms, 252 k-points, spin-polarised, light settings) on 4 vCPUs (AMD EPYC), summing to 2.8 min.", "r²SCAN relaxation (7 atoms, 7×7×7 k-mesh, 5 steps): 5 s on 16 vCPUs (AMD EPYC).", "r²SCAN single point with band energies (7 atoms, 392 k-points, bands at 216 k-points): 6 s on 16 vCPUs (AMD EPYC).", "Together these used 14 vCPU-minutes."]}}